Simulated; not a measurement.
{"formula": "Nd3CoGaS7", "space_group": "P6_3", "property": "electric field gradients and quadrupole couplings", "method": {"name": "r²SCAN", "program": "our DFT code", "known_error": "In our tests on 74 crystals, none a known magnet or with a U, 83 quadrupole couplings lay typically 10% from the measured ones, but small ones can be far off, and in four salts with nearly degenerate d orbitals Fe's Mössbauer splittings were mostly 1.6 to 3 times too large."}, "notes": ["The gradients are for atoms at rest. Vzz is the tensor's principal value of largest size. A coupling is the size of eQVzz/h, for the isotope's tabulated quadrupole moment Q (Stone, IAEA, INDC(NDS)-0833, 2021). A site's number counts its element's sites in the structure's order.", "Any hyperfine field from the 4f moments of Nd is left out.", "The remaining notes are on the crystal's structure and ground state.", "Nd is calculated as trivalent, with its 4f electrons held in the core, so their moment and levels are left out. Its PAW file is pslibrary's, regenerated with an added f projector that was set by agreement with VASP.", "r²SCAN can choose the wrong magnetic order, or give one to a crystal that really has none."], "caution": "The crystal's structure or ground state is in some doubt; see the notes after the results.", "structure": {"cell": {"a": 9.908, "c": 6.2}, "sites": [["Nd", "6c", 0.1545, 0.3762, 0], ["Co", "2a", 0, 0, 0.1854], ["Ga", "2b", "1/3", "2/3", 0.5765], ["S", "2b", "1/3", "2/3", 0.2148], ["S", "6c", 0.0972, 0.2301, 0.4192], ["S", "6c", 0.0922, 0.5697, 0.7244]], "relaxed_in": "r²SCAN", "starting_structure": "a calculated one from the Materials Project"}, "values": {"sites": {"Nd": {"Vzz_1e21_V_per_m2": null}, "Co": {"Vzz_1e21_V_per_m2": -9.7, "asymmetry": 0.36, "isotope": "59Co", "quadrupole_coupling_size_MHz": 98.5, "highest_NQR_line_MHz": 20.8}, "Ga": {"Vzz_1e21_V_per_m2": -0.32, "asymmetry": 0.21, "Vzz_axis": "towards a neighbouring S", "isotope": "69Ga", "quadrupole_coupling_size_MHz": 1.31, "highest_NQR_line_MHz": 0.659}, "S1": {"Vzz_1e21_V_per_m2": 7.8, "asymmetry": 0.0, "isotope": "33S", "quadrupole_coupling_size_MHz": 13.1, "highest_NQR_line_MHz": 6.55}, "S2": {"Vzz_1e21_V_per_m2": -4.01, "asymmetry": 0.27, "isotope": "33S", "quadrupole_coupling_size_MHz": 6.74, "highest_NQR_line_MHz": 3.41}, "S3": {"Vzz_1e21_V_per_m2": 6.61, "asymmetry": 0.11, "isotope": "33S", "quadrupole_coupling_size_MHz": 11.1, "highest_NQR_line_MHz": 5.56}}}, "ground_state": {"method": "r²SCAN", "program": "our DFT code", "energy_above_hull_meV_per_atom": 11, "magnetic_order_without_4f_moments": "antiferromagnetic", "kind_of_order_is_decided_in_this_method": false}, "notes_on_the_results": {"notes": ["In 10²¹ V/m², Vzz comes out as −10.6 (asymmetry 0.51) at Nd. That isn't given as a value, since the 4f electrons are frozen as a round shell, which leaves out their own gradient.", "By Löwdin's projections, Ga's p orbital along the axis of Vzz holds 0.59 electrons, and the two across it 0.58 each on average. These counts move charge from anions to cations, so they compare only between sites with like neighbours, and to about 0.03 electron. In our tests an imbalance of under 0.2 electron followed the gradient poorly.", "The gradients are those of the magnetic state, whose order, uneven filling of the orbitals or slight distortion can give a site a gradient or an asymmetry that the structure's symmetry forbids. Where it makes a site's atoms differ, the largest is given. Vzz runs from −4.01 to −2.70 at S2. An NQR line leaves out the hyperfine field of that order, which would split it.", "The remaining notes are on the crystal's structure and ground state.", "In its magnetic order, a distortion shifts atoms by up to 0.02 Å, which is averaged out in the structure that is given.", "Without a U, the gap in r²SCAN of a compound with moments on an open d shell can be several times too narrow."]}, "run_times": {"this_property": ["Our DFT code, r²SCAN single point with electric field gradients, with its SCF unconverged, 2 runs (48 atoms, 48 k-points, spin-polarised): 27 to 54 min each on 16 vCPUs (AMD EPYC).", "Our DFT code, r²SCAN single point with electric field gradients (48 atoms, 48 k-points, spin-polarised): 18 min on 32 vCPUs (Intel Xeon).", "Our DFT code, r²SCAN single point, with its SCF unconverged (48 atoms, 48 k-points, spin-polarised): 21 min on 16 vCPUs (AMD EPYC).", "Our DFT code, r²SCAN single point (48 atoms, 48 k-points, spin-polarised): 24 min on 32 vCPUs (AMD EPYC).", "Together these used 50 vCPU-hours."]}}